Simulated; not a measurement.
{"formula": "CaSiO3", "space_group": "C2/c", "property": "electronic permittivity and Born charges", "method": {"name": "HSE06 perturbation theory, with the ions held, on the structure from r²SCAN", "program": "dft", "known_error": "In our tests of HSE06 on 19 crystals without moments, the electronic permittivity was typically 2% from the measured one, and at worst 35% too low."}, "notes": ["The indices and the reflectance, at normal incidence, hold well below the gap and above the vibrations, and the polarisability is by Clausius and Mossotti's relation. A single permittivity is a mean over directions, and the single index and the reflectance follow from the mean electronic permittivity. The principal indices are listed lowest first, and the birefringence is their spread.", "Tensors have x along a and y in the plane of a and b, and a Born tensor is that of the atom at its site's listed position, with a row for each direction of the field. An element's sites are numbered in the structure's order.", "The structure's stability wasn't tested in HSE06.", "The remaining notes are on the crystal's structure and ground state.", "A real form can lie above another if it is made at high pressure or temperature. DFT can also misrank two forms, as r²SCAN puts rutile above anatase, and hcp Co above bcc.", "The gap in r²SCAN is typically 20 to 30% too narrow, by our tests."], "caution": "The crystal's structure or ground state is in some doubt; see the notes after the results.", "values": {"electronic_permittivity": 2.63, "refractive_index": 1.62, "principal_refractive_indices": [1.609, 1.609, 1.647], "birefringence": 0.039, "reflectance_below_the_gap": 0.056, "electronic_polarisability_Å3_per_formula_unit": 5.55, "electronic_permittivity_tensor": [[2.59, 0, -0.01], [0, 2.59, 0], [-0.01, 0, 2.71]], "born_charges_e": [{"site": "Ca1", "mean": 2.41, "tensor": [[2.28, 0.22, -0.08], [0.23, 2.52, -0.07], [-0.03, 0.02, 2.41]]}, {"site": "Ca2", "mean": 2.4, "tensor": [[2.25, 0, 0.03], [0, 2.49, 0], [-0.02, 0, 2.46]]}, {"site": "Ca3", "mean": 2.4, "tensor": [[2.65, 0, -0.1], [0, 2.15, 0], [0.01, 0, 2.41]]}, {"site": "Ca4", "mean": 2.4, "tensor": [[2.26, 0, 0], [0, 2.51, 0], [-0.06, 0, 2.43]]}, {"site": "Ca5", "mean": 2.4, "tensor": [[2.44, 0.1, 0], [0.1, 2.32, -0.02], [-0.02, 0.04, 2.44]]}, {"site": "Si1", "mean": 2.96, "tensor": [[2.99, 0.01, 0.01], [0.02, 2.72, 0], [0.01, -0.01, 3.18]]}, {"site": "Si2", "mean": 2.96, "tensor": [[2.81, 0.13, 0], [0.12, 2.91, 0.01], [0.01, 0.01, 3.18]]}, {"site": "Si3", "mean": 2.95, "tensor": [[2.77, -0.11, 0], [-0.11, 2.94, 0], [0, 0, 3.14]]}, {"site": "O1", "mean": -1.79, "tensor": [[-2.24, 0.57, -0.02], [0.58, -1.64, 0], [-0.02, 0.01, -1.5]]}, {"site": "O2", "mean": -1.79, "tensor": [[-2.28, -0.55, -0.03], [-0.55, -1.59, -0.02], [-0.04, -0.02, -1.5]]}, {"site": "O3", "mean": -1.79, "tensor": [[-1.29, -0.03, -0.01], [-0.02, -2.59, -0.02], [0, -0.02, -1.5]]}, {"site": "O4", "mean": -1.78, "tensor": [[-1.53, -0.23, 0.27], [-0.2, -1.77, 0.42], [0.21, 0.33, -2.03]]}, {"site": "O5", "mean": -1.79, "tensor": [[-1.53, -0.19, -0.23], [-0.19, -1.76, -0.4], [-0.18, -0.31, -2.1]]}, {"site": "O6", "mean": -1.78, "tensor": [[-1.56, -0.22, 0.24], [-0.2, -1.76, 0.41], [0.19, 0.32, -2.02]]}, {"site": "O7", "mean": -1.78, "tensor": [[-1.54, -0.19, -0.21], [-0.21, -1.78, -0.43], [-0.16, -0.34, -2.01]]}, {"site": "O8", "mean": -1.79, "tensor": [[-1.86, 0, -0.46], [0, -1.42, -0.02], [-0.36, -0.01, -2.1]]}, {"site": "O9", "mean": -1.78, "tensor": [[-1.9, 0, 0.5], [0.03, -1.4, 0.01], [0.39, 0, -2.03]]}]}, "measured": ["Measured on CaSiO3 (phase not stated): refractive index 1.62.", "Measured on CaSiO3 (wollastonite, P-1): refractive index 1.61 (average index).", "Measured on CaSiO3 (wollastonite, P-1): refractive index 1.632 (at 589 nm, single listed value).", "Measured on CaSiO3 (wollastonite, P-1): size of the birefringence 0.014 (at 589 nm, gamma minus alpha).", "Measured on CaSiO3 (wollastonite, triclinic, P-1): size of the birefringence 0.014 (at 589 nm, natural mineral)."], "structure": {"cell": {"a": 6.826, "b": 11.846, "c": 19.59, "beta": 90.65}, "sites": [["Ca", "4a", 0, 0, 0], ["Ca", "4e", 0, 0.0045, 0.25], ["Ca", "4e", 0, 0.3288, 0.25], ["Ca", "4e", 0, 0.6578, 0.25], ["Ca", "8f", 0.0111, 0.3355, 0.5004], ["Si", "8f", 0.0933, 0.1703, 0.6279], ["Si", "8f", 0.2016, 0.2027, 0.1222], ["Si", "8f", 0.2066, 0.4615, 0.1249], ["O", "8f", 0.0517, 0.0574, 0.8739], ["O", "8f", 0.0561, 0.2815, 0.8748], ["O", "8f", 0.1096, 0.3327, 0.1237], ["O", "8f", 0.1452, 0.1491, 0.1936], ["O", "8f", 0.1523, 0.1546, 0.0479], ["O", "8f", 0.1547, 0.4876, 0.6974], ["O", "8f", 0.1581, 0.4849, 0.5524], ["O", "8f", 0.1911, 0.1721, 0.7022], ["O", "8f", 0.2009, 0.1703, 0.5565]], "relaxed_in": "r²SCAN", "starting_structure": "a measured one from the Crystallography Open Database"}, "ground_state": {"method": "r²SCAN", "program": "dft", "energy_above_hull_meV_per_atom": 17, "magnetic_order": "none"}, "notes_on_the_results": {"notes": ["The remaining notes are on the crystal's structure and ground state.", "The crystal lies 17 meV per atom above another structure of this formula, a measured one (COD 9005777) in space group P-1."]}, "run_times": {"this_property": ["HSE06 single point (60 atoms, 9 k-points): 66 s on 16 vCPUs (Intel Xeon).", "HSE06 DFPT permittivity and Born charges with their ground state (60 atoms, 9 k-points, further k-points of its own for the field's response): 5.2 min on 32 vCPUs (Intel Xeon).", "Together these used 3.1 vCPU-hours."]}}